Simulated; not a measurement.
{"formula": "Sc3AsO7", "space_group": "C222_1", "property": "infrared spectrum", "method": {"name": "r²SCAN, from the harmonic vibrations at Γ and the Born charges", "program": "dft", "known_error": "In our tests of r²SCAN on 200 measured infrared and Raman lines of 41 crystals, half of the frequencies were within 1.6% and nine in ten within 7%, soft ones worst, but no intensity was compared with a measurement."}, "notes": ["By symmetry, the optical modes are 14A, seen in Raman spectra alone; and 18B1 + 15B2 + 16B3, seen in both Raman and infrared spectra.", "Only a few kinds of bond are examined in naming a mode's motion, so it may also stretch others.", "The lines are at their harmonic, transverse frequencies. Stability away from Γ wasn't calculated. Intensities are areas, averaged over directions and for a mole of the formula as it's written. A relative one has the largest as 100, and is null where symmetry forbids the line. Brackets give the direction of the field that is absorbed. Only the main shares of the kinetic energy are given.", "The remaining notes are on the crystal's structure and ground state.", "The gap in r²SCAN is typically 20 to 30% too narrow, by our tests."], "caution": "Some of these results are doubtful; see the notes after them.", "structure": {"cell": {"a": 6.989, "b": 9.729, "c": 6.885}, "sites": [["Sc", "4a", 0.0318, 0, 0], ["Sc", "8c", 0.2326, 0.268, 0.7546], ["As", "4a", 0.5018, 0, 0], ["O", "4b", 0, 0.1285, 0.25], ["O", "4b", 0, 0.5646, 0.25], ["O", "4b", 0, 0.8576, 0.25], ["O", "8c", 0.1806, 0.3718, 0.0362], ["O", "8c", 0.1964, 0.3775, 0.4708]], "relaxed_in": "r²SCAN", "starting_structure": "a calculated one from the Alexandria database"}, "values": {"infrared_active_lines": 49, "strongest_line_cm-1": 424, "its_intensity_km_per_mol": 1070, "total_intensity_km_per_mol": 11339, "highest_polar_longitudinal_frequency_cm-1": 873, "lines": [{"frequency_cm-1": 111, "symmetry": "B1 (∥ c)", "relative_intensity": 13, "raman_active": true, "kinetic_energy": "Sc 79%, O 17%"}, {"frequency_cm-1": 138, "symmetry": "B3 (∥ a)", "relative_intensity": 20, "raman_active": true, "kinetic_energy": "Sc 86%"}, {"frequency_cm-1": 141, "symmetry": "B2 (∥ b)", "relative_intensity": 18, "raman_active": true, "kinetic_energy": "O 51%, Sc 40%"}, {"frequency_cm-1": 149, "symmetry": "A", "relative_intensity": null, "raman_active": true, "kinetic_energy": "Sc 90%"}, {"frequency_cm-1": 158, "symmetry": "B1 (∥ c)", "relative_intensity": 5, "raman_active": true, "kinetic_energy": "O 82%"}, {"frequency_cm-1": 178, "symmetry": "A", "relative_intensity": null, "raman_active": true, "kinetic_energy": "Sc 70%, O 17%"}, {"frequency_cm-1": 188, "symmetry": "B2 (∥ b)", "relative_intensity": 0, "raman_active": true, "kinetic_energy": "O 59%, Sc 27%"}, {"frequency_cm-1": 200, "symmetry": "B1 (∥ c)", "relative_intensity": 0, "raman_active": true, "kinetic_energy": "Sc 85%"}, {"frequency_cm-1": 216, "symmetry": "B1 (∥ c)", "relative_intensity": 0, "raman_active": true, "kinetic_energy": "Sc 60%, As 25%, O 15%"}, {"frequency_cm-1": 221, "symmetry": "B1 (∥ c)", "relative_intensity": 1, "raman_active": true, "kinetic_energy": "Sc 39%, O 33%, As 28%"}, {"frequency_cm-1": 233, "symmetry": "B3 (∥ a)", "relative_intensity": 8, "raman_active": true, "kinetic_energy": "Sc 69%, As 20%"}, {"frequency_cm-1": 236, "symmetry": "B1 (∥ c)", "relative_intensity": 1, "raman_active": true, "kinetic_energy": "Sc 49%, As 30%, O 21%"}, {"frequency_cm-1": 236, "symmetry": "A", "relative_intensity": null, "raman_active": true, "kinetic_energy": "O 36%, Sc 35%, As 29%"}, {"frequency_cm-1": 242, "symmetry": "A", "relative_intensity": null, "raman_active": true, "kinetic_energy": "Sc 66%, O 25%"}, {"frequency_cm-1": 248, "symmetry": "B1 (∥ c)", "relative_intensity": 1, "raman_active": true, "kinetic_energy": "O 93%"}, {"frequency_cm-1": 257, "symmetry": "B1 (∥ c)", "relative_intensity": 0, "raman_active": true, "kinetic_energy": "Sc 80%"}, {"frequency_cm-1": 279, "symmetry": "B3 (∥ a)", "relative_intensity": 91, "raman_active": true, "kinetic_energy": "Sc 59%, O 36%"}, {"frequency_cm-1": 287, "symmetry": "B2 (∥ b)", "relative_intensity": 48, "raman_active": true, "kinetic_energy": "Sc 56%, O 40%"}, {"frequency_cm-1": 290, "symmetry": "B1 (∥ c)", "relative_intensity": 91, "raman_active": true, "kinetic_energy": "O 72%, Sc 22%"}, {"frequency_cm-1": 300, "symmetry": "B2 (∥ b)", "relative_intensity": 52, "raman_active": true, "kinetic_energy": "Sc 54%, O 45%"}, {"frequency_cm-1": 300, "symmetry": "B3 (∥ a)", "relative_intensity": 2, "raman_active": true, "kinetic_energy": "O 64%, Sc 36%"}, {"frequency_cm-1": 310, "symmetry": "B2 (∥ b)", "relative_intensity": 0, "raman_active": true, "kinetic_energy": "Sc 89%"}, {"frequency_cm-1": 319, "symmetry": "A", "relative_intensity": null, "raman_active": true, "kinetic_energy": "O 51%, Sc 49%"}, {"frequency_cm-1": 327, "symmetry": "B3 (∥ a)", "relative_intensity": 1, "raman_active": true, "kinetic_energy": "O 91%"}, {"frequency_cm-1": 328, "symmetry": "B2 (∥ b)", "relative_intensity": 11, "raman_active": true, "kinetic_energy": "As 47%, O 44%"}, {"frequency_cm-1": 334, "symmetry": "B1 (∥ c)", "relative_intensity": 81, "raman_active": true, "kinetic_energy": "O 83%"}, {"frequency_cm-1": 335, "symmetry": "B3 (∥ a)", "relative_intensity": 5, "raman_active": true, "kinetic_energy": "O 62%, Sc 38%"}, {"frequency_cm-1": 341, "symmetry": "A", "relative_intensity": null, "raman_active": true, "kinetic_energy": "O 96%"}, {"frequency_cm-1": 362, "symmetry": "B2 (∥ b)", "relative_intensity": 80, "raman_active": true, "kinetic_energy": "Sc 39%, O 34%, As 27%"}, {"frequency_cm-1": 388, "symmetry": "A", "relative_intensity": null, "raman_active": true, "kinetic_energy": "O 79%, Sc 20%"}, {"frequency_cm-1": 390, "symmetry": "B2 (∥ b)", "relative_intensity": 46, "raman_active": true, "kinetic_energy": "O 55%, Sc 39%"}, {"frequency_cm-1": 395, "symmetry": "B1 (∥ c)", "relative_intensity": 70, "raman_active": true, "kinetic_energy": "O 66%, As 31%"}, {"frequency_cm-1": 396, "symmetry": "B3 (∥ a)", "relative_intensity": 12, "raman_active": true, "kinetic_energy": "O 97%"}, {"frequency_cm-1": 398, "symmetry": "A", "relative_intensity": null, "raman_active": true, "kinetic_energy": "Sc 51%, O 48%"}, {"frequency_cm-1": 415, "symmetry": "B3 (∥ a)", "relative_intensity": 15, "raman_active": true, "kinetic_energy": "O 94%"}, {"frequency_cm-1": 417, "symmetry": "B2 (∥ b)", "relative_intensity": 3, "raman_active": true, "kinetic_energy": "O 77%, Sc 22%"}, {"frequency_cm-1": 424, "symmetry": "B3 (∥ a)", "relative_intensity": 100, "raman_active": true, "kinetic_energy": "O 63%, Sc 19%, As 18%"}, {"frequency_cm-1": 428, "symmetry": "B1 (∥ c)", "relative_intensity": 41, "raman_active": true, "kinetic_energy": "O 86%"}, {"frequency_cm-1": 432, "symmetry": "A", "relative_intensity": null, "raman_active": true, "kinetic_energy": "O 53%, As 37%"}, {"frequency_cm-1": 435, "symmetry": "B3 (∥ a)", "relative_intensity": 35, "raman_active": true, "kinetic_energy": "O 86%"}, {"frequency_cm-1": 442, "symmetry": "B1 (∥ c)", "relative_intensity": 17, "raman_active": true, "kinetic_energy": "O 93%"}, {"frequency_cm-1": 444, "symmetry": "B2 (∥ b)", "relative_intensity": 0, "raman_active": true, "kinetic_energy": "Sc 55%, O 44%"}, {"frequency_cm-1": 467, "symmetry": "A", "relative_intensity": null, "raman_active": true, "kinetic_energy": "O 93%"}, {"frequency_cm-1": 503, "symmetry": "B2 (∥ b)", "relative_intensity": 50, "raman_active": true, "kinetic_energy": "O 61%, As 31%"}, {"frequency_cm-1": 508, "symmetry": "B3 (∥ a)", "relative_intensity": 1, "raman_active": true, "kinetic_energy": "O 80%"}, {"frequency_cm-1": 518, "symmetry": "B1 (∥ c)", "relative_intensity": 2, "raman_active": true, "kinetic_energy": "O 96%"}, {"frequency_cm-1": 540, "symmetry": "B2 (∥ b)", "relative_intensity": 6, "raman_active": true, "kinetic_energy": "O 79%"}, {"frequency_cm-1": 541, "symmetry": "B1 (∥ c)", "relative_intensity": 0, "raman_active": true, "kinetic_energy": "O 100%"}, {"frequency_cm-1": 542, "symmetry": "A", "relative_intensity": null, "raman_active": true, "kinetic_energy": "O 99%"}, {"frequency_cm-1": 544, "symmetry": "B3 (∥ a)", "relative_intensity": 10, "raman_active": true, "kinetic_energy": "O 85%"}, {"frequency_cm-1": 574, "symmetry": "B2 (∥ b)", "relative_intensity": 8, "raman_active": true, "kinetic_energy": "O 80%"}, {"frequency_cm-1": 581, "symmetry": "B3 (∥ a)", "relative_intensity": 22, "raman_active": true, "kinetic_energy": "O 94%"}, {"frequency_cm-1": 594, "symmetry": "A", "relative_intensity": null, "raman_active": true, "kinetic_energy": "O 99%"}, {"frequency_cm-1": 609, "symmetry": "B1 (∥ c)", "relative_intensity": 22, "raman_active": true, "kinetic_energy": "O 90%", "motion": "stretches As–O"}, {"frequency_cm-1": 645, "symmetry": "B2 (∥ b)", "relative_intensity": 0, "raman_active": true, "kinetic_energy": "O 95%", "motion": "stretches As–O"}, {"frequency_cm-1": 668, "symmetry": "B3 (∥ a)", "relative_intensity": 1, "raman_active": true, "kinetic_energy": "O 99%", "motion": "stretches As–O"}, {"frequency_cm-1": 688, "symmetry": "A", "relative_intensity": null, "raman_active": true, "kinetic_energy": "O 95%", "motion": "stretches As–O"}, {"frequency_cm-1": 711, "symmetry": "B2 (∥ b)", "relative_intensity": 33, "raman_active": true, "kinetic_energy": "O 91%", "motion": "stretches As–O"}, {"frequency_cm-1": 726, "symmetry": "B3 (∥ a)", "relative_intensity": 20, "raman_active": true, "kinetic_energy": "O 96%", "motion": "stretches As–O"}, {"frequency_cm-1": 731, "symmetry": "B1 (∥ c)", "relative_intensity": 2, "raman_active": true, "kinetic_energy": "O 98%", "motion": "stretches As–O"}, {"frequency_cm-1": 784, "symmetry": "A", "relative_intensity": null, "raman_active": true, "kinetic_energy": "O 99%", "motion": "stretches As–O"}, {"frequency_cm-1": 815, "symmetry": "B1 (∥ c)", "relative_intensity": 9, "raman_active": true, "kinetic_energy": "O 97%", "motion": "stretches As–O"}, {"frequency_cm-1": 872, "symmetry": "B3 (∥ a)", "relative_intensity": 0, "raman_active": true, "kinetic_energy": "O 98%", "motion": "stretches As–O"}]}, "ground_state": {"method": "r²SCAN", "program": "dft", "energy_above_hull_meV_per_atom": 18, "magnetic_order": "none"}, "notes_on_the_results": {"notes": ["The second strongest line, at 279 cm⁻¹, is 91% as strong as the strongest, so a small error could make them change places.", "The Born charges, as means over directions and each element's atoms, are 3.87 for Sc, 4.96 for As and −2.37 for O. A line's dipole needn't follow from the mean Born charges, since their principal values run from −2.98 to −1.69 for O."]}, "run_times": {"this_property": ["r²SCAN DFPT Γ-point phonons, permittivity and Born charges with their ground state (22 atoms, 48 k-points, further k-points of its own for the field's response): 60 s on 16 vCPUs (AMD EPYC)."]}}